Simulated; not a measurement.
{"formula": "Sc6RhIn3", "space_group": "P2_1/m", "property": "Bader charges", "method": {"name": "r²SCAN, with Bader's analysis of the density", "program": "our DFT code", "known_error": "In our tests on over 100 crystals, our DFT code's and VASP's mean charges of an element differed by 0.01 e in the median, and by about 0.3 e at most, in perchlorates, where our DFT code's match a calculation with all the electrons."}, "notes": ["Sites are numbered by element in the order of the structure's list, and are given only where an element's atoms differ by 0.05 e or more.", "A Bader charge is not an oxidation state: in a salt it's usually smaller, and in an alloy it also counts how the atoms share the space.", "Our own script averages the atoms' charges, and gives any maximum of the density on a bond between two like atoms of a non-metal or metalloid to those atoms.", "Electrons between the atoms, as in an electride, count as an atom's unless the density has a maximum there.", "The remaining notes are on the crystal's structure and ground state.", "r²SCAN can give a metal moments that are too large, or that the real one lacks, and can choose the wrong order."], "caution": "The crystal's structure or ground state is in some doubt; see the notes after the results.", "values": {"mean_charges_e": {"Sc": 1.28, "Rh": -2.67, "In": -1.67}, "charges_of_unlike_sites_e": {"Sc1": 1.28, "Sc2": 1.43, "Sc3": 1.03, "Sc4": 1.25, "Sc5": 1.42, "Sc6": 1.28, "In1": -1.45, "In2": -2.16, "In3": -1.4}, "mean_basin_volumes_Å3": {"Sc": 13.6, "Rh": 32.8, "In": 33.8}}, "structure": {"cell": {"a": 8.654, "b": 4.928, "c": 10.563, "beta": 106.46}, "sites": [["Sc", "2e", 0.0503, 0.25, 0.4176], ["Sc", "2e", 0.2803, 0.25, 0.0045], ["Sc", "2e", 0.3683, 0.25, 0.3311], ["Sc", "2e", 0.4115, 0.25, 0.6401], ["Sc", "2e", 0.6482, 0.25, 0.1791], ["Sc", "2e", 0.8095, 0.25, 0.8253], ["Rh", "2e", 0.5421, 0.25, 0.9053], ["In", "2e", 0.1089, 0.25, 0.7167], ["In", "2e", 0.719, 0.25, 0.5193], ["In", "2e", 0.9822, 0.25, 0.1163]], "relaxed_in": "r²SCAN", "starting_structure": "a calculated one from the Alexandria database"}, "ground_state": {"method": "r²SCAN", "program": "our DFT code", "energy_above_hull_meV_per_atom": 72, "magnetic_order": "antiferromagnetic", "kind_of_order_is_decided_in_this_method": false}, "notes_on_the_results": {"notes": ["The remaining notes are on the crystal's structure and ground state.", "The magnetic order is undecided, since the lowest states are too close to rank with confidence."]}, "run_times": {"this_property": ["Our DFT code, r²SCAN single point with Bader charges (40 atoms, 100 k-points, spin-polarised): 5.3 min on 16 vCPUs (Intel Xeon)."]}}